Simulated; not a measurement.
{"formula": "Pd2HfSi", "space_group": "Cmcm", "property": "relaxed structure and formation energy", "method": {"name": "r²SCAN", "program": "dft", "known_error": "On alloys and other crystals with few anions or none in our tests, it missed measured formation enthalpies by 0.05 eV per atom and volumes by 1.5% on average. Its competing phases and elements may have used any of our builds. Put on one zero, their energies agreed within 0.13 meV per atom in nine of ten, but about one magnetic run in fifty ended in another state."}, "notes": ["A learned potential took the relaxation's first steps, and DFT finished it. No distortion of lower symmetry was looked for, except any that an order of spins or orbitals brings, so the crystal may be unstable against one.", "The values with spin–orbit coupling rest on a further run, with no atom moved. All the others leave it out.", "The hull is built from a list of measured and predicted phases of these elements, in the same method. Most of those were relaxed by a learned potential and then loosely by DFT, which in a few left the potential's cell as it was.", "In our tests the cohesive energies of 22 transition metals missed by 0.4 eV per atom on average, and a compound carries its elements' errors in proportion.", "The states at the Fermi level are averaged over about 0.1 eV.", "The formation energy is relative to fcc Pd (ferromagnetic in r²SCAN, unlike the real metal; the moments lower that metal by about 10 meV per Pd atom), hcp Hf and diamond Si.", "Our list of phases has no other structure of this formula, so none was compared."], "structure": {"cell": {"a": 3.779, "b": 9.631, "c": 6.939}, "sites": [["Pd", "8f", 0, 0.1392, 0.0514], ["Hf", "4c", 0, 0.4432, 0.25], ["Si", "4c", 0, 0.7284, 0.25]], "relaxed_in": "r²SCAN", "before_relaxation": {"source": "a calculated one from the Alexandria database", "space_group": "Cmcm", "cell": {"a": 3.779, "b": 9.719, "c": 7.009}, "sites": [["Pd", "8f", 0, 0.1382, 0.0514], ["Hf", "4c", 0, 0.444, 0.25], ["Si", "4c", 0, 0.7292, 0.25]]}}, "values": {"formation_energy_eV_per_atom": -0.832, "energy_above_hull_meV_per_atom": 77, "cohesive_energy_eV_per_atom": 5.64, "band_gap_eV": 0.0, "states_at_fermi_level_per_eV_per_atom": 0.56, "unenhanced_sommerfeld_coefficient_mJ_per_K2_per_mol_of_atoms": 1.33, "density_g_per_cm3": 11.03, "volume_Å3_per_atom": 15.78, "magnetic_order": "none", "formation_energy_with_spin_orbit_eV_per_atom": -0.83, "band_gap_with_spin_orbit_eV": 0.0, "states_at_fermi_level_with_spin_orbit_per_eV_per_atom": 0.55, "dimensions_of_bonding": 3, "is_polar": false, "nearest_neighbours_Å": {"Pd–Si": 2.45, "Hf–Si": 2.75}, "neighbours": {"Pd": "3 Si (1 at 2.45 and 2 at 2.49 Å), 4 Pd (1 at 2.76, 1 at 2.77 and 2 at 2.94 Å) and 5 Hf (2 at 2.93, 2 at 3.01 and 1 at 3.24 Å) [distorted cuboctahedron]", "Hf": "3 Si (1 at 2.75 and 2 at 2.80 Å), 10 Pd (4 at 2.93, 4 at 3.01 and 2 at 3.24 Å) and 2 Hf at 3.64 Å", "Si": "6 Pd (2 at 2.45 and 4 at 2.49 Å) and 3 Hf (1 at 2.75 and 2 at 2.80 Å)"}, "shortest_distances_of_other_pairs_Å": {"Si–Si": 3.78}, "lowest_mixture_of_other_formulas": [{"formula": "HfPdSi", "space_group": "Pnma", "share_of_atoms": 0.562, "formation_energy_eV_per_atom": -0.979, "structure_is_from": "the Materials Project"}, {"formula": "HfPd5Si", "space_group": "P4/mmm", "share_of_atoms": 0.438, "formation_energy_eV_per_atom": -0.819, "structure_is_from": "Alexandria"}], "energy_above_that_mixture_meV_per_atom": 77}, "notes_on_the_results": {"notes": ["No lower state came from starting with parallel or opposed spins."]}, "run_times": {"relaxation_and_ground_state": ["The learned potential PET-MAD, first guess at the structure, which DFT may not use (8 atoms): 17 s on 4 vCPUs (Intel Xeon).", "r²SCAN single point, 8 runs (8 atoms): from 16 s (240 k-points, light settings) to 45 s (240 k-points, spin-polarised, light settings) on 4 vCPUs (Intel Xeon), summing to 3.7 min.", "r²SCAN single point, 4 runs (16 atoms, spin-polarised, light settings): from 13 s (120 k-points) to 26 s (150 k-points) on 16 vCPUs (Intel Xeon), summing to 79 s.", "r²SCAN relaxation (8 atoms, 288 k-points, 6 steps): 12 s on 16 vCPUs (Intel Xeon).", "r²SCAN single point with band energies (8 atoms, 384 k-points, bands at 295 k-points): 15 s on 16 vCPUs (Intel Xeon).", "r²SCAN single point with density of states (8 atoms, 144 k-points, 1,152-point k-mesh for the density of states): 35 s on 4 vCPUs (Intel Xeon).", "r²SCAN+SOC single point with density of states (8 atoms, 144 k-points, 1,152-point k-mesh for the density of states): 38 s on 16 vCPUs (Intel Xeon).", "Together these used 57 vCPU-minutes."]}}